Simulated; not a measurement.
{"formula": "Hf6C2ON3", "space_group": "C2/m", "property": "Bader charges", "method": {"name": "r²SCAN, with Bader's analysis of the density", "program": "our DFT code", "known_error": "In our tests on over 100 crystals, our DFT code's and VASP's mean charges of an element differed by 0.01 e in the median, and by about 0.3 e at most, in perchlorates, where our DFT code's match a calculation with all the electrons."}, "notes": ["A Bader charge is not an oxidation state: in a salt it's usually smaller, and in an alloy it also counts how the atoms share the space.", "Our own script averages the atoms' charges, and gives any maximum of the density on a bond between two like atoms of a non-metal or metalloid to those atoms.", "Electrons between the atoms, as in an electride, count as an atom's unless the density has a maximum there.", "The values leave out spin–orbit coupling."], "structure": {"cell": {"a": 5.612, "b": 9.713, "c": 5.595, "beta": 109.72}, "sites": [["Hf", "4i", 0.2657, 0, 0.7412], ["Hf", "8j", 0.2423, 0.325, 0.7527], ["C", "4g", 0, 0.3345, 0], ["O", "2a", 0, 0, 0], ["N", "2d", 0, 0.5, 0.5], ["N", "4h", 0, 0.1663, 0.5]], "relaxed_in": "r²SCAN", "starting_structure": "a calculated one from the Alexandria database"}, "values": {"mean_charges_e": {"Hf": 2.0, "C": -2.3, "O": -1.51, "N": -1.97}, "mean_basin_volumes_Å3": {"Hf": 11.3, "C": 13.4, "O": 11.7, "N": 12.4}}, "ground_state": {"method": "r²SCAN", "program": "our DFT code", "energy_above_hull_meV_per_atom": 63, "magnetic_order": "none"}, "run_times": {"this_property": ["Our DFT code, r²SCAN single point with Bader charges (12 atoms, 600 k-points): 19 s on 16 vCPUs (AMD EPYC)."]}}